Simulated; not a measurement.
{"formula": "Dy2O3", "space_group": "Ia-3", "property": "a dopant's or impurity's charge states, levels and formation energy", "of": {"defect": "Cr on Dy's site", "site": ["Dy", "8a", 0, 0, 0]}, "series": ["Guests on Dy's site in Dy2O3 (Ia-3)", "Cr on Dy's site in different crystals"], "results": {"r²SCAN": {"method": {"name": "r²SCAN supercell at one k-point, searched from several starting structures in PBEsol, corrected for its size, and set against HSE06's band edges, with the energies of the states that are stable or nearly so from a larger supercell of 160 atoms", "program": "VASP 6.6.1 for the supercells and the alignment of the band edges, and our DFT code for the host's permittivities, gap in HSE06 and competing phases, with our own scripts for the search, the relaxations and the size correction", "known_error": "As it's run here, against 45 measured levels of 3d metals on a site (19 in Si or Ge), this method was 0.21 eV off on average, or 17% of the gap (101% at worst), and mostly too high, where guessing mid-gap is 24% off. Any that it didn't find in the gap (8) count as at its edge. That missed our pass mark, since it often mistook the change from one guest to another. As it's run here, 30 levels of 3d metals were 0.19 eV from measured ones on average, or 22% of their mean depth, and mostly too high. Any that it didn't find in the gap (1) count as at its edge. The tests of the method as it's run here weren't blind: the calculation, and our rules for which values count, were refined after results on those cases had been seen, though nothing was fitted to them. With earlier builds and no larger supercell, a blind test passed our mark on 28 levels of Ti to Cu, nearly all in tetrahedral semiconductors, whose depths were 0.18 eV from measured ones on average (21% of the mean depth), though both in gaps of over 3.5 eV were 0.8 eV too high. Formation energies were checked only for 8 interstitial 3d metals in Si, and were 0.43 eV (16%) from measured ones on average, and mostly too low.", "formation_energies": "They are VASP's, all lowered by 0.21 eV, which is our DFT code's difference from it on single points at a charge of 0, each with its own elements. That is because VASP's PAW files here are lighter. For these runs in our DFT code, VASP's structures were stretched evenly by 0.67% in length, to its own lattice for this crystal."}, "values": {"host_band_gap_in_HSE06_eV": 5.45, "stable_charges": [3, 2, 1, 0, -1], "transition_levels": [{"charges": "+3/+2", "above_valence_band_eV": 0.6, "below_conduction_band_eV": 4.85}, {"charges": "+2/+1", "above_valence_band_eV": 1.06, "below_conduction_band_eV": 4.39}, {"charges": "+1/0", "above_valence_band_eV": 1.8, "below_conduction_band_eV": 3.65}, {"charges": "0/-1", "above_valence_band_eV": 4.61, "below_conduction_band_eV": 0.85}], "formation_energy_with_fermi_level_at_valence_band_top_eV": {"+3": -1.99, "+2": -1.38, "+1": -0.32, "0": 1.48, "-1": 6.09, "-2": 11.71, "-3": 17.48}, "formation_energy_with_fermi_level_in_mid_gap_eV": 1.48, "growth_for_these_energies": {"favours_the_defect": "most", "chemical_potentials_from_elements_at_0_K_eV": {"Cr": -4.84, "Dy": -7.83}, "in_equilibrium_with": ["solid DyCrO₃ from the Materials Project"]}, "unpaired_electrons_outside_4f_shells": {"+3": 0, "+2": 1, "+1": 2, "0": 3, "-1": 4}, "capture_of_a_carrier": {"charge_before": 1, "captures": "electron", "zero_phonon_line_eV": 3.65, "relaxation_energy_eV": 0.96, "mean_phonon_energy_meV": 66, "huang_rhys_factor": 14.5, "classical_barrier_to_nonradiative_capture_eV": 1.88, "emission_peak_if_radiative_eV": 2.69, "emission_width_at_300_K_eV": 0.64}}, "bader_charges": {"method": "Bader's partition of r²SCAN's density in our DFT code, on VASP's structures and spins, in units of e. They are usually much smaller than formal charges. For these runs in our DFT code, VASP's structures were stretched evenly by 0.67% in length, to its own lattice for this crystal.", "by_the_cell's_charge": {"+3": {"guest": 2.26, "atom_that_it_replaces": 2.17, "nearest_neighbours": [{"element": "O", "count": 5, "mean_charge": -1.12, "in_the_perfect_crystal": -1.44}]}, "+2": {"guest": 2.19, "atom_that_it_replaces": 2.17, "nearest_neighbours": [{"element": "O", "count": 6, "mean_charge": -1.25, "in_the_perfect_crystal": -1.44}]}, "+1": {"guest": 2.07, "atom_that_it_replaces": 2.17, "nearest_neighbours": [{"element": "O", "count": 6, "mean_charge": -1.33, "in_the_perfect_crystal": -1.44}]}, "0": {"guest": 1.85, "atom_that_it_replaces": 2.17, "nearest_neighbours": [{"element": "O", "count": 6, "mean_charge": -1.39, "in_the_perfect_crystal": -1.44}]}, "−1": {"guest": 1.45, "atom_that_it_replaces": 2.17, "nearest_neighbours": [{"element": "O", "count": 6, "mean_charge": -1.43, "in_the_perfect_crystal": -1.44}]}}}, "second_code": {"method": "Our DFT code repeated the stable states in r²SCAN as single points on VASP's structures and spins, with its own PAW files and its own energies of the elements. It then searched each for a lower electronic state, with the spin free and the atoms held. The structures, the band edges, any change in a larger supercell and any hydrogen-like estimate are taken from the first calculation, so those aren't checked. For these runs in our DFT code, VASP's structures were stretched evenly by 0.67% in length, to its own lattice for this crystal.", "levels_above_valence_band": {"(+3/+2)": {"VASP_eV": 0.6, "dft_eV": 0.63, "difference_as_percent_of_the_gap": 0.5}, "(+2/+1)": {"VASP_eV": 1.06, "dft_eV": 1.05, "difference_as_percent_of_the_gap": -0.2}, "(+1/0)": {"VASP_eV": 1.8, "dft_eV": 1.79, "difference_as_percent_of_the_gap": -0.2}, "(0/−1)": {"VASP_eV": 4.61, "dft_eV": 4.58, "difference_as_percent_of_the_gap": -0.4}}, "formation_energy_from_the_elements_in_mid_gap": {"VASP_eV": 4.68, "dft_eV": 4.47, "difference_as_percent": -4.5}, "search_by_charge": {"+3": "It found no state more than 0.05 eV lower.", "+2": "It found no state more than 0.05 eV lower.", "+1": "It found no state more than 0.05 eV lower.", "0": "It found no state more than 0.05 eV lower.", "−1": "It found no state more than 0.05 eV lower."}}, "g0w0": {"method": "Our DFT code ran G₀W₀ from r²SCAN, without spin–orbit coupling, on the host's own cell, with a k-mesh of 2×2×2, and on the defect's closed shells, with the supercell's 80 sites and one k-point. A closed shell's quasiparticle gives the level with the atoms held, and our own code corrects that for the cell's size, taking its charge as a point. VASP's energy of the relaxation that follows is added where an electron leaves, and subtracted where one arrives. A level that takes several electrons at once is the mean of its steps. These levels weren't converged in the cell's size or checked against measurements, and a d or f level can depend strongly on the functional from which G₀W₀ starts.", "host's_gap_eV": 5.9, "levels": {"(+3/+2)": {"r²SCAN's_level_as_percent_of_HSE06's_gap": 11, "G₀W₀'s_level_above_its_valence_band_eV": 0.6, "as_percent_of_its_gap": 10, "steps": [{"from_charge": 3, "to_charge": 2, "G₀W₀'s_level_with_the_atoms_held_eV": 1.47, "r²SCAN's_relaxation_energy_eV": 0.81, "change_in_a_larger_supercell_eV": -0.06}]}}}}, "HSE06": {"method": {"name": "HSE06 supercell at one k-point, with the atoms relaxed from where r²SCAN left them after a search in PBEsol, and also from where the other hybrid did, and corrected for its size, with r²SCAN's changes of energy in a larger supercell of 160 atoms", "program": "Our DFT code, after the semilocal runs in VASP 6.6.1, with our own scripts for the search, the relaxations and the size correction", "known_error": "As it's run here, against 45 measured levels of 3d metals on a site (19 in Si or Ge), this method was 0.18 eV off on average, or 16% of the gap (101% at worst), where guessing mid-gap is 24% off. Any that it didn't find in the gap (7) count as at its edge. That missed our pass mark, since it often mistook the change from one guest to another. As it's run here, 30 levels of 3d metals were 0.18 eV from measured ones on average, or 21% of their mean depth. Any that it didn't find in the gap (5) count as at its edge. The tests of the method as it's run here weren't blind: the calculation, and our rules for which values count, were refined after results on those cases had been seen, though nothing was fitted to them."}, "values": {"host_band_gap_eV": 5.46, "stable_charges": [2, 1, 0, -1], "transition_levels": [{"charges": "+2/+1", "above_valence_band_eV": 0.49, "below_conduction_band_eV": 4.97}, {"charges": "+1/0", "above_valence_band_eV": 1.44, "below_conduction_band_eV": 4.02}, {"charges": "0/-1", "above_valence_band_eV": 4.43, "below_conduction_band_eV": 1.03}]}}, "DD-RSH-CAM": {"method": {"name": "DD-RSH-CAM supercell at one k-point, with the atoms relaxed from where r²SCAN left them after a search in PBEsol, and also from where the other hybrid did, and corrected for its size, with r²SCAN's changes of energy in a larger supercell of 160 atoms", "program": "Our DFT code, after the semilocal runs in VASP 6.6.1, with our own scripts for the search, the relaxations and the size correction", "known_error": "As it's run here, against 42 measured levels of 3d metals on a site (19 in Si or Ge), this method was 0.23 eV off on average, or 19% of the gap (89% at worst), where guessing mid-gap is 24% off. Any that it didn't find in the gap (7) count as at its edge. That missed our pass mark, since it often mistook the change from one guest to another. It gave no value for 3 more. As it's run here, 27 levels of 3d metals were 0.44 eV from measured ones on average, or 51% of their mean depth. We count that as a miss. Any that it didn't find in the gap (7) count as at its edge. It gave no value for 3 more, which may be the harder ones. The tests of the method as it's run here weren't blind: the calculation, and our rules for which values count, were refined after results on those cases had been seen, though nothing was fitted to them."}, "values": {"host_band_gap_eV": 6.73, "stable_charges": [3, 2, 1, 0, -1], "transition_levels": [{"charges": "+3/+2", "above_valence_band_eV": 0.22, "below_conduction_band_eV": 6.51}, {"charges": "+2/+1", "above_valence_band_eV": 1.23, "below_conduction_band_eV": 5.49}, {"charges": "+1/0", "above_valence_band_eV": 1.6, "below_conduction_band_eV": 5.12}, {"charges": "0/-1", "above_valence_band_eV": 5.24, "below_conduction_band_eV": 1.48}], "capture_of_a_carrier": {"charge_before": 1, "captures": "electron", "zero_phonon_line_eV": 5.12, "relaxation_energy_eV": 1.25, "mean_phonon_energy_meV": 75, "huang_rhys_factor": 16.7, "classical_barrier_to_nonradiative_capture_eV": 3.01, "emission_peak_if_radiative_eV": 3.87, "emission_width_at_300_K_eV": 0.76}}}}, "formation_energy_from_the_elements_in_mid_gap": {"about": "The guest comes from its element at 0 K, and any atom that it replaces returns to its own, so no compound limits their chemical potentials. The Fermi level is in the middle of HSE06's gap, and each method has its own lowest charge there. The elements have r²SCAN's structures and magnetic orders in each method, but for weak moments and moves worth under 0.05 eV, and any change that r²SCAN found in a larger supercell is added in each. Unless it's noted otherwise, the r²SCAN and rev-vdW-DF2 values are VASP's, shifted by our DFT code's difference from it on single points in r²SCAN. The HSE06 value comes from the same code and supercells as its levels, with no dispersion forces. The rev-vdW-DF2 value comes from single points in VASP on r²SCAN's structures and spins, at each charge within 0.5 eV of the lowest in r²SCAN. HSE06's and rev-vdW-DF2's formation energies haven't been checked against measurements. The shift of VASP's values is 0.21 eV downwards. The 4f electrons of Dy are held in the core, in the metal too, which may move all these values alike by some tenths of an eV.", "r²SCAN": {"program": "VASP, shifted towards our DFT code", "charge": 0, "energy_eV": 4.47}, "HSE06": {"no_value": "It isn't settled in this method."}, "rev-vdW-DF2": {"program": "VASP, shifted towards our DFT code", "charge": 0, "energy_eV": 4.82}, "agreement": {"on_the_sign": "they agree", "spread_eV": 0.35, "spread_as_percent_of_the_mean_size": 8}}, "explaining_quantities": {"about": "These are for the first supercell, and the charges that came out stable, except those whose energy is only an estimate. Each functional relaxes from the last one's structure, and stops once it's predicted to gain under 8 meV more (16 in r²SCAN, after its first step), so distances may be a few hundredths of an Å off its own minimum, or still the last one's. One k-point can split bonds that should be equal, by as much as 6% for a soft centre in a narrow gap, and so a splitting of that size doesn't show a real distortion. A guest's move off its site may be false too. Orbitals are Kohn–Sham ones at the supercell's one k-point, which misses the band edges, and count from that functional's own valence-band top with no correction for the cell's charge, so they aren't transition levels. The nearest atoms needn't all be bonded.", "host_band_edges_on_r²SCAN's_structure_with_the_mean_potentials_aligned": {"r²SCAN": {"valence_band_top_eV": 0.0, "conduction_band_bottom_eV": 4.52}, "HSE06": {"valence_band_top_eV": -0.75, "conduction_band_bottom_eV": 4.7}}, "host_static_permittivity_in_r²SCAN_principal_values": [12.7, 12.7, 12.7], "r²SCAN": {"moments_and_shares": "within VASP's atomic spheres", "nearest_atoms_of_the_replaced_atom_Å": {"O": [2.28, 2.28, 2.28, 2.28, 2.28, 2.28]}, "by_charge": {"+3": {"nearest_atoms_Å": {"O": [1.79, 1.8, 1.86, 1.86, 2.57]}, "guest_off_its_site_Å": 0.29, "largest_move_of_a_host_atom_Å": 0.55, "the_cell's_moment_μB": 0, "highest_filled_orbital": {"eV": -0.06, "percent_on_the_guest": 0}, "lowest_empty_orbital": {"eV": 0.91, "percent_on_the_guest": 70}}, "+2": {"no_atom_moved_in_this_functional": true, "nearest_atoms_Å": {"O": [1.83, 1.84, 1.89, 1.96, 2.01, 2.22]}, "guest_off_its_site_Å": 0.11, "largest_move_of_a_host_atom_Å": 0.5, "the_cell's_moment_μB": 1, "moment_on_the_guest_μB": 1.13, "highest_filled_orbital": {"eV": 0.12, "percent_on_the_guest": 45}, "lowest_empty_orbital": {"eV": 0.9, "percent_on_the_guest": 69}}, "+1": {"no_atom_moved_in_this_functional": true, "nearest_atoms_Å": {"O": [1.95, 1.97, 1.98, 2.0, 2.08, 2.09]}, "guest_off_its_site_Å": 0.01, "largest_move_of_a_host_atom_Å": 0.35, "the_cell's_moment_μB": 2, "moment_on_the_guest_μB": 1.94, "highest_filled_orbital": {"eV": 0.46, "percent_on_the_guest": 60}, "lowest_empty_orbital": {"eV": 1.31, "percent_on_the_guest": 74}}, "0": {"no_atom_moved_in_this_functional": true, "nearest_atoms_Å": {"O": [2.1, 2.09, 2.1, 2.11, 2.11, 2.11]}, "guest_off_its_site_Å": 0.0, "largest_move_of_a_host_atom_Å": 0.2, "the_cell's_moment_μB": 3, "moment_on_the_guest_μB": 2.69, "highest_filled_orbital": {"eV": 1.05, "percent_on_the_guest": 73}, "lowest_empty_orbital": {"eV": 4.15, "percent_on_the_guest": 72}}, "-1": {"no_atom_moved_in_this_functional": true, "nearest_atoms_Å": {"O": [2.16, 2.16, 2.17, 2.17, 2.49, 2.51]}, "guest_off_its_site_Å": 0.0, "largest_move_of_a_host_atom_Å": 0.23, "the_cell's_moment_μB": 4, "moment_on_the_guest_μB": 3.37, "highest_filled_orbital": {"eV": 3.42, "percent_on_the_guest": 83}, "lowest_empty_orbital": {"eV": 4.82, "percent_on_the_guest": 72}}}}, "HSE06": {"moments_and_shares": "Hirshfeld's and Voronoi's, in our DFT code", "nearest_atoms_of_the_replaced_atom_Å": {"O": [2.28, 2.28, 2.28, 2.28, 2.28, 2.28]}, "by_charge": {"+2": {"nearest_atoms_Å": {"O": [1.78, 1.8, 1.85, 1.92, 1.98, 2.16]}, "guest_off_its_site_Å": 0.1, "largest_move_of_a_host_atom_Å": 0.55, "the_cell's_moment_μB": 1, "moment_on_the_guest_μB": 1.09, "highest_filled_orbital": {"eV": -0.08, "percent_on_the_guest": 1}, "lowest_empty_orbital": {"eV": 2.31, "percent_on_the_guest": 67}}, "+1": {"nearest_atoms_Å": {"O": [1.93, 1.94, 1.95, 1.96, 2.04, 2.04]}, "guest_off_its_site_Å": 0.01, "largest_move_of_a_host_atom_Å": 0.38, "the_cell's_moment_μB": 2, "moment_on_the_guest_μB": 1.96, "highest_filled_orbital": {"eV": 0.02, "percent_on_the_guest": 16}, "lowest_empty_orbital": {"eV": 2.88, "percent_on_the_guest": 74}}, "0": {"nearest_atoms_Å": {"O": [2.08, 2.08, 2.09, 2.09, 2.09, 2.09]}, "guest_off_its_site_Å": 0.0, "largest_move_of_a_host_atom_Å": 0.22, "the_cell's_moment_μB": 3, "moment_on_the_guest_μB": 2.84, "highest_filled_orbital": {"eV": 0.48, "percent_on_the_guest": 54}, "lowest_empty_orbital": {"eV": 5.6, "percent_on_the_guest": 57}}, "-1": {"nearest_atoms_Å": {"O": [2.16, 2.16, 2.16, 2.16, 2.47, 2.49]}, "guest_off_its_site_Å": 0.01, "largest_move_of_a_host_atom_Å": 0.2, "the_cell's_moment_μB": 4, "moment_on_the_guest_μB": 3.67, "highest_filled_orbital": {"eV": 2.97, "percent_on_the_guest": 73}, "lowest_empty_orbital": {"eV": 5.85, "percent_on_the_guest": 1}}}}, "DD-RSH-CAM": {"moments_and_shares": "Hirshfeld's and Voronoi's, in our DFT code", "nearest_atoms_of_the_replaced_atom_Å": {"O": [2.28, 2.28, 2.28, 2.28, 2.28, 2.28]}, "by_charge": {"+3": {"nearest_atoms_Å": {"O": [1.73, 1.76, 1.76, 2.13, 2.51]}, "guest_off_its_site_Å": 0.31, "largest_move_of_a_host_atom_Å": 0.68, "the_cell's_moment_μB": 2, "moment_on_the_guest_μB": 1.14, "highest_filled_orbital": {"eV": -0.05, "percent_on_the_guest": 1}, "lowest_empty_orbital": {"eV": 3.94, "percent_on_the_guest": 65}}, "+2": {"nearest_atoms_Å": {"O": [1.84, 1.9, 1.91, 1.96, 2.03, 2.04]}, "guest_off_its_site_Å": 0.17, "largest_move_of_a_host_atom_Å": 0.51, "the_cell's_moment_μB": 1, "moment_on_the_guest_μB": 1.98, "highest_filled_orbital": {"eV": -0.08, "percent_on_the_guest": 0}, "lowest_empty_orbital": {"eV": 3.8, "percent_on_the_guest": 2}}, "+1": {"nearest_atoms_Å": {"O": [1.92, 1.93, 1.94, 1.95, 2.01, 2.01]}, "guest_off_its_site_Å": 0.0, "largest_move_of_a_host_atom_Å": 0.38, "the_cell's_moment_μB": 2, "moment_on_the_guest_μB": 1.99, "highest_filled_orbital": {"eV": -0.02, "percent_on_the_guest": 0}, "lowest_empty_orbital": {"eV": 4.81, "percent_on_the_guest": 77}}, "0": {"nearest_atoms_Å": {"O": [2.07, 2.07, 2.08, 2.08, 2.08, 2.08]}, "guest_off_its_site_Å": 0.0, "largest_move_of_a_host_atom_Å": 0.23, "the_cell's_moment_μB": 3, "moment_on_the_guest_μB": 2.86, "highest_filled_orbital": {"eV": 0.04, "percent_on_the_guest": 2}, "lowest_empty_orbital": {"eV": 7.04, "percent_on_the_guest": 1}}, "-1": {"nearest_atoms_Å": {"O": [2.16, 2.16, 2.17, 2.17, 2.46, 2.48]}, "guest_off_its_site_Å": 0.01, "largest_move_of_a_host_atom_Å": 0.19, "the_cell's_moment_μB": 4, "moment_on_the_guest_μB": 3.72, "highest_filled_orbital": {"eV": 2.32, "percent_on_the_guest": 64}, "lowest_empty_orbital": {"eV": 7.16, "percent_on_the_guest": 1}}}}}, "structure": {"host": {"relaxed_in": "r²SCAN", "relaxed_by": "VASP 6.6.1", "cell": {"a": 10.599}, "sites": [["Dy", "8a", 0, 0, 0], ["Dy", "24d", 0.2823, 0, 0.25], ["O", "48e", 0.0986, 0.1412, 0.6295]], "starting_structure": "a calculated one from the Materials Project"}, "defect_in_r²SCAN": {"supercell_vectors_Å": [[0.0, 0.0, -10.599], [0.0, 10.599, 0.0], [10.599, 0.0, 0.0]], "the_16_nearest_atoms_from_the_guest_by_charge_Å": {"+3": [["O", 1.08, -0.68, 1.16], ["O", -0.85, 1.26, 0.95], ["O", 1.02, 1.22, -0.85], ["O", 0.54, -1.18, -1.33], ["O", -1.38, -1.14, 0.53], ["O", -1.58, 1.12, -1.7], ["Dy", 2.5, -2.25, -0.22], ["Dy", -0.18, -2.62, 2.12], ["Dy", -2.49, 0.04, 2.44], ["Dy", 2.07, 0.11, -2.84], ["Dy", -2.84, 2.33, -0.27], ["Dy", -0.29, 2.72, -2.5], ["Dy", 2.87, 0.16, 2.52], ["Dy", -0.12, 2.76, 2.81], ["Dy", 2.47, 3.1, -0.13], ["O", 1.19, 1.1, 3.62]], "+2": [["O", 1.15, 1.2, -0.77], ["O", -1.3, -1.16, 0.58], ["O", 1.18, -0.78, 1.25], ["O", -0.83, 1.31, 1.2], ["O", 0.78, -1.31, -1.31], ["O", -1.39, 0.94, -1.46], ["Dy", -0.02, -2.61, 2.2], ["Dy", 2.57, -2.25, -0.1], ["Dy", -2.32, 0.03, 2.56], ["Dy", 2.18, 0.02, -2.7], ["Dy", -2.68, 2.27, -0.08], ["Dy", -0.15, 2.65, -2.35], ["Dy", 2.93, 0.08, 2.6], ["Dy", -0.02, 2.68, 2.92], ["Dy", 2.59, 3.03, 0.0], ["Dy", -0.12, -2.62, -3.05]], "+1": [["O", 1.23, -0.78, 1.3], ["O", -1.24, 0.8, -1.3], ["O", 0.81, -1.29, -1.26], ["O", -0.82, 1.31, 1.27], ["O", -1.37, -1.3, 0.89], ["O", 1.37, 1.31, -0.89], ["Dy", 2.59, -2.23, -0.03], ["Dy", -2.6, 2.24, 0.04], ["Dy", 2.25, 0.05, -2.61], ["Dy", -0.01, -2.61, 2.25], ["Dy", -0.01, 2.62, -2.24], ["Dy", -2.26, -0.04, 2.61], ["Dy", -0.05, -2.63, -2.97], ["Dy", 2.63, 2.98, 0.03], ["Dy", -2.64, -2.97, -0.03], ["Dy", 2.97, 0.06, 2.64]], "0": [["O", 0.9, -1.37, -1.3], ["O", 1.3, -0.9, 1.38], ["O", -1.3, 0.91, -1.38], ["O", -0.91, 1.38, 1.3], ["O", -1.39, -1.3, 0.91], ["O", 1.38, 1.31, -0.91], ["Dy", 2.59, -2.24, -0.02], ["Dy", 0.02, -2.59, 2.24], ["Dy", 2.24, 0.02, -2.59], ["Dy", -2.24, -0.02, 2.59], ["Dy", -2.59, 2.25, 0.02], ["Dy", -0.02, 2.6, -2.24], ["Dy", -0.03, -2.62, -2.97], ["Dy", 2.97, 0.03, 2.63], ["Dy", -2.97, -0.02, -2.63], ["Dy", -2.63, -2.97, -0.02]], "-1": [["O", -1.44, -1.3, 0.97], ["O", 1.34, -0.97, 1.39], ["O", -1.34, 0.97, -1.4], ["O", 1.44, 1.3, -0.98], ["O", -1.16, 1.63, 1.47], ["O", 1.17, -1.65, -1.49], ["Dy", 0.01, -2.58, 2.24], ["Dy", -0.01, 2.58, -2.25], ["Dy", -2.27, 0.03, 2.6], ["Dy", 2.27, -0.04, -2.61], ["Dy", -2.63, 2.29, 0.03], ["Dy", 2.64, -2.3, -0.03], ["Dy", 2.96, 0.01, 2.61], ["Dy", 2.62, 2.95, 0.01], ["Dy", -2.62, -2.96, -0.02], ["Dy", -2.96, -0.01, -2.62]]}}}, "notes": {"on all the methods": ["Charges from +3 to −3 were calculated, in a supercell of 80 atoms whose images lie 10.6 Å apart. There, at one mean-value k-point, away from Γ, VASP relaxed 167 defect structures with PBEsol, and then, with r²SCAN, the best at each charge that the defect held. A relaxation stops, often at its first step in the second functional, once it is predicted to gain under 4 meV more in the first or 8 meV in the second (16 after its first step), and that gain is counted. One that runs out of steps may have up to 50 meV left. The size correction (after Kumagai and Oba) uses a static permittivity of 12.7. Of the structures in PBEsol, 40 began from random distortions on the reported site, at charges of +3, +2, +1, 0, −1 and −2. Where PBEsol left other forms near the best there, the lowest few were relaxed in r²SCAN too. Last, nine in PBEsol began from the best structure of a nearby charge. That stage, with its finds carried to nearby charges, lowered the first supercell's own state by 0.05 eV at −1, 0.22 eV at −2 and 0.17 eV at −3. Since the first supercell's size can decide between close structures, two more of them, at a charge of +2, were relaxed in r²SCAN in a larger one too. No clearly lower state came of that. Each of two sites of Dy had its own search through the charges. The numbers here are for the site Dy1, on which the defect costs least in r²SCAN, to within 0.05 eV, at a charge of 0.", "The levels on the other site are only for information, and are from r²SCAN's energies in the first supercell, counted from HSE06's valence-band top. On Dy2 it costs 0.44 eV more in mid-gap, and has (+3/+2) at 0.89 eV; (+2/+1) at 1.50 eV; (+1/0) at 2.23 eV; (0/−1) at 4.17 eV; (−1/−2) at 5.41 eV.", "Only the nearest neighbours are listed, so longer bonds may be left out.", "An element's sites are numbered in the order in which the structure lists them.", "Every value leaves out spin–orbit coupling, which in r²SCAN narrows the host's gap by 0.02 eV (0%).", "The host was relaxed with its symmetry kept. On a coarser k-mesh that both codes took, VASP's gap with the supercell's PAW files differs from our DFT code's in HSE06 by +0.041 eV (+0.7%), and in DD-RSH-CAM by +0.044 eV (+0.7%). The conduction-band bottom is set by our DFT code's gap, so depths below it from VASP's cells would change by as much against VASP's own.", "DD-RSH-CAM's share of exact exchange comes from the electronic permittivity in r²SCAN, and wasn't made self-consistent. Fitted to the screening in the random-phase approximation on r²SCAN's bands, its inverse range is 1.41 Å⁻¹.", "The search can still miss a lower structure. In 91 settled defects of a random sample, twelve further random starting structures at each charge that they held lowered the least energy at some Fermi level by over 0.1 eV in 11, in r²SCAN's first supercell. The median of those falls was 0.4 eV (17% of the gap), and the largest 1.9 eV. Counting unstable charges too, 27 of 424 states fell by over 0.1 eV. This record's values include no such further random structures.", "Our DFT code ran the hybrids, and any G₀W₀, on VASP's lattice, where its own r²SCAN has this crystal under a pressure of 3.3 GPa. ", "At a charge of −1, −2 and −3, the stage with random starts replaced the search's earlier state, for a gain of under 0.5 eV. That earlier state didn't go on to any larger supercell or hybrid, where it could be the lower. ", "To scale any error here, 0.1 eV is 1.8% of this crystal's gap in HSE06. The tests and other runs of ours that the methods' notes cite mostly used earlier builds of the programs."], "on r²SCAN": ["Aligned by the mean electrostatic potential, HSE06's valence-band top lies 0.75 eV below r²SCAN's, and its conduction-band bottom 0.18 eV above r²SCAN's, whose gap is 4.52 eV with the supercell's settings. The 4f electrons of Dy are held in the core, so any band edge, level or trapping that they would bring is left out. Unless it is said below, a deep level stays put while those edges move, so its depth changes by that edge's shift.", "With r²SCAN, VASP also relaxed the states that are stable or nearly so in a larger supercell, of 160 atoms whose images lie 15.0 Å apart, and corrected them likewise. That changed their energies by +0.03 eV at +3, −0.03 eV at +2, −0.02 eV at +1, +0.01 eV at 0, 0.00 eV at −1 and −0.01 eV at −2. The results include those changes, while the structures and the relaxation that follows a capture are the first cell's. Any other charge takes the change of the nearest one that was repeated. Counting from the valence-band top, the first cell alone gave (+3/+2) at 0.66 eV; (+2/+1) at 1.06 eV; (+1/0) at 1.77 eV; (0/−1) at 4.61 eV.", "At a charge of +2, with one unpaired electron and 80% of the atoms' spin on one Cr, it has 6 O at 1.83 to 2.22 Å, where Dy had 6 O at 2.28 Å. At a charge of +1, with two unpaired electrons and 91% of the atoms' spin on one Cr, it has 6 O at 1.95 to 2.09 Å, where Dy had 6 O at 2.28 Å. At a charge of 0, with three unpaired electrons and 99% of the atoms' spin on one Cr, it has 6 O at 2.10 Å, where Dy had 6 O at 2.28 Å. At a charge of −1, with four unpaired electrons and 97% of the atoms' spin on one Cr, it has 6 O at 2.16 to 2.51 Å, where Dy had 6 O at 2.28 Å.", "At a charge of +1 the defect can capture an electron from the conduction-band bottom, which frees 3.65 eV. The atoms then move, by 1.6 amu^½ Å in mass-weighted distance, and give 0.96 eV to phonons, so the emission peaks at 2.69 eV. Of that relaxation, 0.32 eV is the correction for the cell's size, mostly for the ions' polarisation beyond it. The motion and its forces are only those within the cell. By the forces that set off that motion, the phonons' mean energy is 66 meV, and so the Huang–Rhys factor is 15. That makes the band 0.59 eV wide at half its height in the cold, and 0.64 eV at 300 K. The two states' parabolas cross 1.9 eV up, which is the classical barrier to capture without light. Any error in HSE06's gap passes into these energies. Stiff modes rule the phonons' mean energy, so the Huang–Rhys factor is a lower bound. This isn't the light of a transition within Cr's own d or f shells, which wasn't calculated. In our tests of an earlier version of this method in GaN, emission peaks were 0.15 to 0.9 eV too low, or 4 to 26% of its gap.", "At a charge of +1 and −1 at least one starting structure didn't settle, or moved atoms too far out for this cell, and is left out. Where Cr has a partly filled d or f shell, its levels are less sure, since r²SCAN misplaces such a shell.", "O₂ is taken as no richer than at 1000 K and 1 bar, and all else is at 0 K. With the Fermi level less than 0.69 eV above the valence-band top its energy is below zero, so it would form until it had pushed the Fermi level back.", "The level (+3/+2) lies inside r²SCAN's own valence band, and would leave the gap if it moved with that edge to HSE06's. By this method, the last hole at a charge of +3 is bound hardly more deeply, if at all, than one that traps itself in the perfect crystal, which gains 0.48 eV with its self-interaction avoided. So it may belong or pass to the host, and that charge may not be stable. HSE06 often makes so wide a gap too narrow, by a few tenths of an eV or, in the widest, by over 2 eV, so levels may lie further from one edge or both than is given, and one just inside the true gap may be missed. The edges' error also passes into the formation energies of charged states, and of those with a shallow or localised carrier.", "The chemical potentials rest on energies at 0 K in r²SCAN, by our DFT code, of the elements, the host and any competing phases, each relaxed within its symmetry and searched for lower magnetic states in small cells. Those phases were picked from lists of known and predicted crystals by earlier calculations and learned potentials' estimates, so one may have been missed. Unmeasured cells that seem to be only the host with a little of the guest weren't counted.", "The formation energy depends only on the difference between the two chemical potentials, and other pairs may give the same.", "In our DFT code's runs too the 4f electrons of Dy were held in the core, which can put a potential that is counted from the metal some tenths of an eV off."], "on HSE06": ["Our DFT code then relaxed the perfect cell and ten of the defect's structures in HSE06, on the same lattice. The perfect cell's atoms hardly moved. The valence-band top and the gap of 5.46 eV are HSE06's by our DFT code for the crystal's own cell, whose atoms were relaxed likewise, but on a k-mesh and with its symmetry kept. That widened the gap by 0.01 eV. The 4f electrons of Dy are held in the core, so any band edge, level or trapping that they would bring is left out.", "At each structure's end our DFT code searched for a lower electronic state, with the net spin free. The atoms were held in that search, so it can miss a state that is lower only once they have moved. For the states that count it found none more than 0.03 eV lower.", "At a charge of +3 the defect was also relaxed from the structure and spin that it has in DD-RSH-CAM, which gave no clearly lower state that it holds tightly. At a charge of +2 the defect was also relaxed from the structure and spin that it has in DD-RSH-CAM, which gave no clearly lower state that it holds tightly.", "With r²SCAN, VASP also relaxed the states that are stable or nearly so in a larger supercell, of 160 atoms whose images lie 15.0 Å apart, and corrected them likewise. That changed their energies by +0.03 eV at +3, −0.03 eV at +2, −0.02 eV at +1, +0.01 eV at 0, 0.00 eV at −1 and −0.01 eV at −2. HSE06 wasn't run in that cell, and its energies at those charges are given the same changes. Any other charge takes the change of the nearest one that was repeated.", "Counting from the valence-band top, the study from r²SCAN's energies, in HSE06's gap of 5.45 eV on r²SCAN's structure, has (+3/+2) at 0.60 eV; (+2/+1) at 1.06 eV; (+1/0) at 1.80 eV; (0/−1) at 4.61 eV.", "At a charge of +2, with one unpaired electron and 80% of the atoms' spin on one Cr, it has 6 O at 1.78 to 2.16 Å, where Dy had 6 O at 2.28 Å. At a charge of +1, with two unpaired electrons and 95% of the atoms' spin on one Cr, it has 6 O at 1.93 to 2.04 Å, where Dy had 6 O at 2.28 Å. At a charge of 0, with three unpaired electrons and 95% of the atoms' spin on one Cr, it has 6 O at 2.09 Å, where Dy had 6 O at 2.28 Å. At a charge of −1, with four unpaired electrons and 92% of the atoms' spin on one Cr, it has 6 O at 2.16 to 2.49 Å, where Dy had 6 O at 2.28 Å.", "The defect's own relaxation in HSE06 gained 0.11 eV at +3, 0.10 eV at +2, 0.06 eV at +1, 0.03 eV at 0, 0.01 eV at −1, 0.01 eV at −2 and 0.04 eV at −3.", "Of that relaxation, 0.32 eV is the correction for the cell's size, mostly for the ions' polarisation beyond it. The motion and its forces are only those within the cell. By the forces that set off that motion, the phonons' mean energy is 71 meV, and so the Huang–Rhys factor is 16. That makes the band 0.68 eV wide at half its height in the cold, and 0.72 eV at 300 K. The two states' parabolas cross 1.8 eV up, which is the classical barrier to capture without light. Any error in HSE06's gap passes into these energies. Stiff modes rule the phonons' mean energy, so the Huang–Rhys factor is a lower bound. This isn't the light of a transition within Cr's own d or f shells, which wasn't calculated. This hybrid's light, as it's calculated here, wasn't checked against measurement.", "At a charge of +1 and −1 at least one starting structure didn't settle, or moved atoms too far out for this cell, and is left out. Where Cr has a partly filled d or f shell, its levels are less sure, since its starting structures and spins come from semilocal functionals, and a hybrid too can misplace such a shell.", "HSE06 often makes so wide a gap too narrow, by a few tenths of an eV or, in the widest, by over 2 eV, so levels may lie further from one edge or both than is given, and one just inside the true gap may be missed."], "on DD-RSH-CAM": ["Our DFT code then relaxed the perfect cell and ten of the defect's structures in DD-RSH-CAM, on the same lattice. The perfect cell's atoms hardly moved. The valence-band top and the gap of 6.73 eV are DD-RSH-CAM's by our DFT code for the crystal's own cell, whose atoms were relaxed likewise, but on a k-mesh and with its symmetry kept. That narrowed the gap by 0.01 eV. The 4f electrons of Dy are held in the core, so any band edge, level or trapping that they would bring is left out. DD-RSH-CAM's share of exact exchange falls from 100% at short range to 25% at long range, which is the inverse of the crystal's electronic permittivity, and is half way between at 0.3 Å.", "At each structure's end our DFT code searched for a lower electronic state, with the net spin free. The atoms were held in that search, so it can miss a state that is lower only once they have moved. At a charge of +3 the state that counts is that search's, with two unpaired electrons, and lies 1.32 eV below the state with no net spin from which the search began, which is part of its gain on relaxing.", "At a charge of +3 the defect was also relaxed from the structure and spin that it has in HSE06, which gave no clearly lower state that it holds tightly. At a charge of +2 the defect was also relaxed from the structure and spin that it has in HSE06, which gave no clearly lower state that it holds tightly.", "With r²SCAN, VASP also relaxed the states that are stable or nearly so in a larger supercell, of 160 atoms whose images lie 15.0 Å apart, and corrected them likewise. That changed their energies by +0.03 eV at +3, −0.03 eV at +2, −0.02 eV at +1, +0.01 eV at 0, 0.00 eV at −1 and −0.01 eV at −2. DD-RSH-CAM wasn't run in that cell, and its energies at those charges are given the same changes. Any other charge takes the change of the nearest one that was repeated.", "As the Fermi level rises through the gap, the defect's charge goes from +3 to +2, then +1, then 0, then −1. (+3/+2) lies 0.22 eV above the valence-band top and 6.51 eV below the conduction-band bottom. (+2/+1) lies 1.23 eV above the valence-band top and 5.49 eV below the conduction-band bottom. (+1/0) lies 1.60 eV above the valence-band top and 5.12 eV below the conduction-band bottom. (0/−1) lies 5.24 eV above the valence-band top and 1.48 eV below the conduction-band bottom.", "Counting from the valence-band top, the study from r²SCAN's energies, in HSE06's gap of 5.5 eV, has (+3/+2) at 0.60 eV; (+2/+1) at 1.06 eV; (+1/0) at 1.80 eV; (0/−1) at 4.61 eV. That puts (+3/+2) 4.85 eV, (+2/+1) 4.39 eV, (+1/0) 3.65 eV and (0/−1) 0.85 eV below HSE06's conduction-band bottom.", "At a charge of +2, with one unpaired electron and 94% of the atoms' spin on one Cr and one O, it has 6 O at 1.84 to 2.04 Å, where Dy had 6 O at 2.28 Å. At a charge of +1, with two unpaired electrons and 96% of the atoms' spin on one Cr, it has 6 O at 1.92 to 2.01 Å, where Dy had 6 O at 2.28 Å. At a charge of 0, with three unpaired electrons and 95% of the atoms' spin on one Cr, it has 6 O at 2.08 Å, where Dy had 6 O at 2.28 Å. At a charge of −1, with four unpaired electrons and 93% of the atoms' spin on one Cr, it has 6 O at 2.16 to 2.48 Å, where Dy had 6 O at 2.28 Å.", "The defect's own relaxation in DD-RSH-CAM gained 1.66 eV at +3, 0.70 eV at +2, 0.13 eV at +1, 0.05 eV at 0, 0.02 eV at −1, 0.02 eV at −2 and 0.05 eV at −3.", "At a charge of +1 the defect can capture an electron from the conduction-band bottom, which frees 5.12 eV. The atoms then move, by 1.7 amu^½ Å in mass-weighted distance, and give 1.25 eV to phonons, so the emission peaks at 3.87 eV. Of that relaxation, 0.33 eV is the correction for the cell's size, mostly for the ions' polarisation beyond it. The motion and its forces are only those within the cell. By the forces that set off that motion, the phonons' mean energy is 75 meV, and so the Huang–Rhys factor is 17. That makes the band 0.72 eV wide at half its height in the cold, and 0.76 eV at 300 K. The two states' parabolas cross 3.0 eV up, which is the classical barrier to capture without light. Any error in DD-RSH-CAM's gap passes into these energies. Stiff modes rule the phonons' mean energy, so the Huang–Rhys factor is a lower bound. This isn't the light of a transition within Cr's own d or f shells, which wasn't calculated. This hybrid's light, as it's calculated here, wasn't checked against measurement.", "At a charge of +1 and −1 at least one starting structure didn't settle, or moved atoms too far out for this cell, and is left out. Where Cr has a partly filled d or f shell, its levels are less sure, since its starting structures and spins come from semilocal functionals, and a hybrid too can misplace such a shell. That near the valence-band top, and at so high a charge, (+3/+2) may not lie in the gap at all, given the error of the correction for the cell's size.", "In the study in r²SCAN, the last hole at a charge of +3 is bound hardly more deeply, if at all, than one that traps itself in the perfect crystal, which gains 0.48 eV with its self-interaction avoided. So it may belong or pass to the host, and that charge may not be stable. In our tests on oxides of Zn, Cd or main-group metals, DD-RSH-CAM's gap was usually wider than the measured one, in nine of them by 0.7 eV on average. So this gap may be too wide, and levels may lie nearer one edge or both than is given.", "The search can miss holes that are trapped on separate anions, and the hybrid was given a further start for them only where its notes say so, on one choice of atoms. So a state with several holes may lie lower than any here, by some tenths of an eV or more, which would move or add levels on the valence band's side."]}, "run_times": ["HSE06 single point, with a search for lower states, in our DFT code, 2 runs (80 atoms): 390 to 604 s each on 8 vCPUs (AMD EPYC).", "HSE06 relaxation, with a search for lower states, in our DFT code, 11 runs (80 atoms): 262 to 5,418 s each on 8 vCPUs (AMD EPYC, Intel Xeon).", "HSE06 band edges of the host in our DFT code (40 atoms): 62 s on 16 vCPUs (AMD EPYC).", "HSE06 relaxation of the host's own cell in our DFT code (40 atoms): 125 s on 8 vCPUs (AMD EPYC).", "HSE06 band edges of the host in our DFT code (40 atoms): 200 s on 8 vCPUs (Intel Xeon).", "DD-RSH-CAM single point, with a search for lower states, in our DFT code, 2 runs (80 atoms): 574 to 1,088 s each on 8 vCPUs (AMD EPYC, Intel Xeon).", "DD-RSH-CAM relaxation, with a search for lower states, in our DFT code, 11 runs (80 atoms): 232 to 16,099 s each on 8 vCPUs (AMD EPYC, Intel Xeon).", "DD-RSH-CAM band edges of the host in our DFT code (40 atoms): 78 s on 16 vCPUs (AMD EPYC).", "DD-RSH-CAM relaxation of the host's own cell in our DFT code (40 atoms): 244 s on 8 vCPUs (AMD EPYC).", "DD-RSH-CAM band edges of the host in our DFT code (40 atoms): 572 s on 8 vCPUs (Intel Xeon).", "HSE06 single point of a reference in our DFT code, 2 runs (2 atoms): 29 to 31 s each on 8 vCPUs (AMD EPYC).", "r²SCAN single point, with a search for lower states, in our DFT code, 6 runs (80 atoms): 59 to 180 s each on 8 vCPUs (AMD EPYC, Intel Xeon).", "r²SCAN single point of a reference in our DFT code, 2 runs (2 atoms): 4 to 8 s each on 8 vCPUs (AMD EPYC).", "G₀W₀ of the host in our DFT code (40 atoms): 27 s on 16 vCPUs (Intel Xeon).", "G₀W₀ of a doped supercell in our DFT code (80 atoms): 264 s on 16 vCPUs (Intel Xeon)."]}